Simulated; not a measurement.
{"formula": "SrV4O9", "space_group": "P4/n", "property": "barrier to an ion's migration", "of": {"ion": "Sr", "charge": 2, "mechanism": "interstitial", "path": "the easiest that leads in all three directions"}, "method": {"name": "r²SCAN+U (U = 1 eV on V) in a supercell, on paths from nudged elastic bands in the learned potential PET-OMat", "program": "The DFT code, with UPET 0.3.1 and ASE 3.30 for the paths", "known_error": "For insulators' own interstitials we have compared only four barriers with measurements, and plain r²SCAN was 0.2 to 0.4 eV too low for F in three fluorites, and 0.06 for Ag in AgBr; the highest of those barriers is about 1.0 eV; none of those tests was on a magnet."}, "notes": ["The barrier is the least energy, above the lowest form of one isolated interstitial, at which the hops that were found join into one network in three directions. The energy to make the interstitial, its binding to other defects, and zero-point motion are left out.", "The supercell has 56 atoms and repeats every 9.9 Å, with the crystal's lattice held. The interstitial is made by adding Sr²⁺, against a uniform background charge, so no polaron goes with it.", "The potential's own figures and the hops' lengths come from structures that the learned potential PET-OMat relaxed and DFT didn't. The potential was trained on PBE, and has no notion of charge.", "The search follows a limited number of forms and hops, and can miss a lower path.", "Fixed settings of the search for hops, unless a run says otherwise: BFGS relaxes the defect's forms to 0.015 eV/Å or for 150 steps, whichever comes first. Each hop is first relaxed halfway along, in up to 5 of the roomiest ways past the atoms in between. Only hops that may bear on a barrier, and a few more, get a band, by one of those ways. Another way gets one only if its middle lies below that band's top, so a lower way can be missed. A band starts with 5 to 9 images between its ends, and has springs of 1 eV/Å² and the improved tangent. FIRE moves it to 0.3 eV/Å or for 25 steps, and then, with its top image climbing and looser limits for the others, to 0.04 eV/Å or for 80 steps. A band that passes a resting place is split there. A top image that hasn't settled is then moved on its own, by BFGS. A hop is given up if its ends relax to other places, if over 0.12 eV/Å is left on its top image, or if an atom jumps over 2.2 Å between images. In a larger cell BFGS relaxes each form and saddle to 0.01 eV/Å or for 110 steps, with a saddle kept from moving along its band. Any band still running 120 minutes into the search is stopped, and so is any relaxation at 180 minutes.", "Fixed settings of DFT's correction of a hop: it takes up to 10 quasi-Newton steps, which start from the potential's force constants and move no atom over 0.2 Å. They end once the next is predicted to change the energy by under 0.02 eV, or 0.06 after the last that is allowed, and that change is added. A saddle whose first forces reach 0.15 eV/Å (rms) is also tested by a step off it, if any step is left.", "The remaining notes are on the crystal's structure and ground state.", "r²SCAN+U can choose the wrong magnetic order, or give one to a crystal that really has none.", "A U can give moments to a compound with one d electron that really has none, as it does the metal SrVO₃, and VO₂, whose ions really pair."], "caution": "Some of these results are doubtful; see the notes after them.", "values": {"barrier_in_all_three_directions_eV": 5.58, "hops_calculated_in_DFT": [{"between": "two like interstitial sites", "length_Å": 5.33, "direction": "along c", "saddle_above_the_lowest_form_eV": 5.58}], "neighbours_of_the_moving_ion": {"at_the_limiting_saddle": "4 O at 2.33 to 2.65 Å, 2 more O at 2.78 to 2.85 Å and 3 V at 3.07 to 3.36 Å", "nearest_other_atom_there": "O at 3.10 Å", "nearest_O_there_had_they_not_moved": "2.06 to 3.09 Å"}, "by_the_learned_potential_alone": {"barrier_in_all_three_directions_without_size_correction_eV": 4.02, "energies_along_the_limiting_hop_without_size_correction_eV": [0.01, 1.93, 3.74, 3.96, 3.98, 4.02, 3.9, 3.47, 2.92, 1.48, 0.01], "limiting_hop_bows_by_Å": 2.0}}, "structure": {"origin_choice": 2, "cell": {"a": 8.352, "c": 5.331}, "sites": [["Sr", "2c", 0.25, 0.25, 0.3546], ["V", "8g", 0.0373, 0.6589, 0.1205], ["O", "2a", 0.25, 0.75, 0], ["O", "8g", 0.0065, 0.6739, 0.4171], ["O", "8g", 0.0421, 0.1426, 0.0314]], "relaxed_in": "r²SCAN+U (U = 1 eV on V)", "starting_structure": "a measured one from the Crystallography Open Database"}, "ground_state": {"method": "r²SCAN+U", "program": "dft", "energy_above_hull_meV_per_atom": 17, "magnetic_order": "antiferromagnetic", "kind_of_order_is_decided_in_this_method": false}, "notes_on_the_results": {"notes": ["As the potential relaxes it in this supercell, without DFT, the interstitial is at (0.25, 0.75, 0.50), with 4 O at 2.33 Å, 2 more O at 2.96 Å and 4 V at 3.23 Å.", "The path passes a resting place that DFT didn't calculate, and that the potential, on a structure that it alone relaxed, puts within 0.11 eV of the lowest form. If DFT had it lower than that form, the barrier would be higher by the difference. The path also needs 1 other kind of hop, with a lower saddle, which this calculation left to the potential. As the potential relaxes it, the path of the 5.58 eV hop bows 2.0 Å, so there may be other ways between its ends, which weren't followed.", "The barrier isn't corrected for the strain between the defect and its periodic copies, which is often worth 0.1 eV. The potential's correction, from a cell of 224 atoms (15.9 Å), wasn't applied, since not every form and saddle could be followed into that cell.", "The supercell's net moment is 0.0 μB with the interstitial at rest, and 0.0 at the saddle. Each was started from one pattern of spins, and other states of the spins or orbitals, which weren't searched, could shift the barrier.", "On the potential's interstitial and saddle, r²SCAN+U found forces of 0.76 eV/Å (rms). Relaxing them in r²SCAN+U moved atoms by up to 0.35 Å. That took 2 steps for the interstitial and 5 steps for the saddle.", "Of 3 candidate hops, the potential has a finished band for each. With no correction for the cell's size, it has the limiting hop's top at 4.02 eV. The lowest hops that this calculation left to the potential are one of 5.89 Å along ⟨110⟩, with its top at 1.26 eV; one in which 2 atoms move together, by 4.23 and 4.23 Å, at 1.68 eV.", "No barrier is given for the easiest path, since DFT didn't settle the saddle in 10 steps from the learned potential's structure.", "The potential's own barrier is rough, as any over 3 eV is, since a potential learns few cells that are so squeezed. To the potential this lattice is squeezed, with a mean pressure of 3.9 GPa, which can shift its own values. PET-OMat learned the oxides and fluorides of V with a Hubbard U. PET-OMat takes no spins as input, and learned mostly from parallel ones.", "In the supercell the potential has 1.26 eV for the saddle that limits its own easiest path, and on the same structures, with no atom moved, a second potential, MACE-MPA-0, has 1.43 eV.", "The remaining notes are on the crystal's structure and ground state.", "The magnetic order is undecided, since the lowest states are too close to rank with confidence."]}, "run_times": {"this_property": ["The learned potential PET-OMat, relaxations and nudged elastic bands for an interstitial's hops, then single points of the smaller cell in MACE-MPA-0 (57 atoms, at least 3 paths, minima and saddles relaxed again with 225 atoms): 19 min on 16 vCPUs (AMD EPYC).", "The learned potential PET-OMat, finite-difference Hessian to precondition DFT's steps, 2 runs (57 atoms): 25 to 38 s each on 4 vCPUs.", "r²SCAN+U single point, 10 runs (57 atoms, 1 k-point, spin-polarised, charged cell): 31 to 78 s each on 4 vCPUs (AMD EPYC), summing to 7.8 min.", "Together these used 5.7 vCPU-hours."]}}